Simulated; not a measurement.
{"formula": "Y2MgCo2", "space_group": "P4/mbm", "property": "orbital make-up of the electronic states", "method": {"name": "r²SCAN, with Löwdin's projections of the states", "program": "our DFT code", "known_error": "In our tests on 61 crystals, our DFT code and VASP agreed within 0.05 eV on a centre and 1 point on a share nine times in ten, but another choice of orbitals often changes a share by 10 to 60% of itself, and typically moves a centre by 0.1 eV, or by 0.3 for an early metal's d and 0.7 for a metal's p."}, "notes": ["Our DFT code projects the states on free atoms' orbitals, made orthogonal by Löwdin's method, and our own script averages over energy, so counts and shares are approximate.", "A shell's centre is the mean energy of the middle 80% of its filled states, over all its element's atoms, and its marks are the means around their 10% and 90% points. Its count includes its share of the bonds, so a formally empty shell has one too.", "Energies are from the Fermi level, and states are counted down to −12 eV, or −17 for Y 4d. A shell may have gaps between its marks, so its centre is a mean and needn't be a level. Weight in a distant band can pull a mark far out, and the centre too.", "Densities of states are of both spins, and are converged to about 5%, except beside narrow peaks and in dips. Those at the Fermi level are averaged over about 0.1 eV, so beside a steep edge they take in its tail.", "The rest of the states lies in shells that aren't named, such as most elements' outer s, or in no orbital, as between the atoms. Most metals' empty p shells aren't projected on, so their neighbours' counts and shares take in part of that weight.", "The d shell of Y is wide enough to take in part of the neighbours' states, so its weight in the filled states and at the Fermi level can be too high.", "The remaining notes are on the crystal's structure and ground state.", "r²SCAN puts the magnetic metals Cr, Fe and Co too low in energy beside many of their compounds, so one that has been made can seem unstable, most of all where that element is among its competing phases.", "r²SCAN can give a metal moments that are too large, or that the real one lacks, and can choose the wrong order."], "caution": "The crystal's structure or ground state is in some doubt; see the notes after the results.", "values": {"filled_shells": {"Y 4d": {"electrons_per_atom": 2.4, "centre_eV": -1.77, "lower_mark_eV": -3.5, "upper_mark_eV": -0.4}, "Co 3d": {"electrons_per_atom": 7.9, "centre_eV": -2.0, "lower_mark_eV": -3.3, "upper_mark_eV": -0.7}}, "states_at_the_fermi_level_per_eV_per_atom": 0.65, "mean_states_per_eV_per_atom_in_ranges_from_the_fermi_level": {"−1.5 to 0 eV": 1.1, "−0.3 to 0 eV": 0.67, "0 to 0.3 eV": 0.7, "0 to 1.5 eV": 0.82}, "shares_at_the_fermi_level_percent": {"Y 4d": 39, "Co 3d": 37, "the rest": 24}, "states_at_the_fermi_level_per_eV_per_atom_of_its_element": {"Y 4d": 0.64, "Co 3d": 0.6}}, "structure": {"cell": {"a": 7.502, "c": 3.725}, "sites": [["Y", "4g", 0.1802, 0.6802, 0], ["Mg", "2b", 0, 0, 0.5], ["Co", "4h", 0.3933, 0.8933, 0.5]], "relaxed_in": "r²SCAN", "starting_structure": "a calculated one from the Alexandria database"}, "ground_state": {"method": "r²SCAN", "program": "our DFT code", "energy_above_hull_meV_per_atom": 75, "magnetic_order": "antiferromagnetic"}, "notes_on_the_results": {"notes": ["Within 1.5 eV of the Fermi level the density of states, per eV and atom and averaged over about 0.1 eV, is highest (1.94) at −1.25 eV. It stays above half of that from −2.68 to −1.07 eV, which reaches beyond those 1.5 eV. Within 1.5 eV of the Fermi level it is lowest (0.53) at +1.00 eV.", "The remaining notes are on the crystal's structure and ground state.", "Another structure of this formula, one built by analogy with a form of Y₂Co₂Cd, in space group Cmmm, lies 70 meV per atom below the crystal."]}, "run_times": {"this_property": ["Our DFT code, r²SCAN single point with density of states (10 atoms, 250 k-points, 1,458-point k-mesh for the density of states, spin-polarised): 89 s on 16 vCPUs (Intel Xeon)."]}}